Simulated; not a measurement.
{"formula": "FrAmS2", "space_group": "R-3m", "property": "plasma frequency and Fermi velocity", "method": {"name": "r²SCAN+rVV10", "program": "The DFT code and BoltzTraP2 26.3.1", "known_error": "In our tests on 28 metals, its plasma frequencies missed the measured ones by 13% in the median and were mostly too high, most of all in the magnets Fe and FeSn, at 1.7 and 2.6 times the measured."}, "notes": ["BoltzTraP2 interpolated the bands from 512 irreducible k-points. The sums over the Fermi surface are at 300 K, without spin–orbit coupling. The plasma frequency is Drude's, unscreened. All electrons are taken to have one mean free path λ, which isn't calculated. Correlations that make electrons heavier are left out.", "In reality an actinide's 5f bands are much changed by spin–orbit coupling and by correlation, which are left out, so these figures are only a rough guide wherever those bands reach the Fermi level.", "These are the figures of the magnetic order that is given, and can change much with that order.", "The remaining notes are on the crystal's structure and ground state.", "Nearly all the compounds of Am and Fr from which the hull is built are copies of like elements' compounds, so a missing competing phase is likelier than usual.", "A partly filled 5f shell has several states in r²SCAN, and a calculation can end in one that is up to 0.1 eV per atom above the lowest, with another gap and another ranking of the magnetic orders. In our tests, r²SCAN's volumes for metals with moments on americium ran from 4 to 15% too large. In our tests against measurement, r²SCAN bound trivalent americium too weakly, by about 0.8 eV for each Am atom, and tetravalent by 0.4. So it can make americium divalent where it really isn't.", "The ground state's moments on americium are the spins alone, without the orbital moments that spin–orbit coupling brings. In trivalent americium, the usual kind, the orbital moment cancels the spin, so americium may really have no moment.", "DFT can miss strong correlation in the 5f bands of americium, so the real states at the Fermi level may be quite different.", "r²SCAN+rVV10 can give a metal moments that are too large, or that the real one lacks, and can choose the wrong order."], "caution": "The crystal's structure or ground state is in some doubt; see the notes after the results.", "values": {"plasma_frequency_eV": 1.25, "rms_fermi_velocity_1e5_m_per_s": 1.71, "resistivity_times_mean_free_path_1e-16_ohm_m2": 63.5, "lowest_plasma_frequency_eV": 0.36, "highest_plasma_frequency_eV": 1.51, "resistivity_times_mean_free_path_along_best_axis_1e-16_ohm_m2": 44.9, "resistivity_times_mean_free_path_along_worst_axis_1e-16_ohm_m2": 362, "spin_polarisation_of_current_percent": 100}, "structure": {"cell": {"a": 4.199, "c": 24.249}, "sites": [["Fr", "3a", 0, 0, 0], ["Am", "3b", 0, 0, 0.5], ["S", "6c", 0, 0, 0.2258]], "relaxed_in": "r²SCAN+rVV10", "starting_structure": "a guess, made by putting other elements into another crystal's structure, with its cell estimated from like compounds, by learned potentials and a fit to DFT's volumes"}, "ground_state": {"method": "r²SCAN+rVV10", "program": "dft", "energy_above_hull_meV_per_atom": 0, "magnetic_order": "ferromagnetic", "kind_of_order_is_decided_in_this_method": false}, "notes_on_the_results": {"notes": ["The plasma frequency is 1.51 eV in the ab plane and 0.36 along c, with a root mean square of 1.25.", "The resistivity times λ is 44.9 × 10⁻¹⁶ Ω m² in the ab plane and 362 along c, with a harmonic mean of 63.5.", "The mean plasma frequency is 1.25 eV for the majority spin and 0.00 eV for the minority spin, which add in squares. In these sums the two spins have 0.63 and 0.00 states per eV and atom. With one relaxation time, the current's spin polarisation is 100%, in favour of the majority spin.", "The remaining notes are on the crystal's structure and ground state.", "The magnetic order is undecided, since the lowest states are too close to rank with confidence."]}, "run_times": {"this_property": ["r²SCAN+rVV10 single point with band energies, 5 runs (4 atoms, 2,048 k-points, spin-polarised): from 43 s (bands at 213 k-points) to 61 s (bands at 512 k-points) on 16 vCPUs (Intel Xeon), summing to 4.2 min.", "BoltzTraP2, band interpolation and Boltzmann transport, 3 runs (4 atoms, 3 bands): from 3 s (512 irreducible k-points) to 4 s (213 irreducible k-points) on 4 vCPUs (AMD EPYC), summing to 11 s.", "Together these used 68 vCPU-minutes."]}}